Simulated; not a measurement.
{"fragment": "SiH3SiH2", "formula": "Si2H5", "covered_by": "Si*, 15 in the cell, or 12.8 a nm²", "face": "CoSi(100)", "about": "Part of a network of reactions for the thermal atomic layer deposition of CoSi on itself. The slab was cut from the crystal at rev-vdW-DF2's lattice (a = 4.419 Å), and is 7.5 Å thick, with its lowest 50% of atoms held and Co and Si outermost. In rev-vdW-DF2 it had the lowest surface energy, by only 1 to 3%, of 29 endings of 6 low-index faces that aren't polar, each in its smallest cell, at chemical potentials midway between those of the film's equilibria with its two neighbouring solids. In rev-vdW-DF2's tests of this slab with Cl, CO and an adatom, a finer k-mesh than the energies' moved an energy of adsorption by up to 0.008 eV (0.5%), a wider cell (where the site was the same) by 0.005 eV (0.3%), and more held layers by 0.01 eV (0.7%), where the percentages are of those energies' mean size. The clean slab has no moment in rev-vdW-DF2, but r²SCAN+rVV10 has a magnetic state that is 20 meV an atom lower, which isn't used.", "method": "Plane-wave PAW DFT in our DFT code. rev-vdW-DF2 made the structures and vibrations, from starts that learned potentials proposed, and r²SCAN+rVV10, optB88-vdW and RPBE are single points on those structures. optB88-vdW is close kin to rev-vdW-DF2, so their agreement shows little. RPBE has no dispersion, so it binds large fragments too weakly, to the slab and to each other. A star marks what is adsorbed. Energies are electronic, with no zero-point energy unless they say so. PET-MAD ran with D3 dispersion. The slab is Co48Si48, with its lowest 48 atoms held, in a cell of 1.17 nm² by 27.5 Å, with a dipole correction. Its k-mesh is 2×2 shifted for structures and 3×3 for energies, which are extrapolated from a Gaussian smearing of 0.2 eV. Each energy had a search for lower electronic states. rev-vdW-DF2's also tested for a magnet, and the other methods have spin only where it found one. In a bond or a structure the slab's atoms are marked (s) and the layer's (l), and z is from the slab's highest atom under the layer alone. Atoms count as bonded within 1.22 times the sum of their covalent radii plus 0.1 Å, and hollows of different stacking aren't told apart. Wavenumbers are with the slab held still, so by the reduced mass the stretch of a bond to one of its atoms is too low, by up to about half where that atom is much the lighter. The layer is held still too, so the stretch of a heavy atom's bond to one of its light atoms can be several times too low. The layer serves as the surface. Its atoms stay near their places in the lowest arrangement found in which all touch the slab, and none of the slab's moves by over about 1.8 Å. Each energy is taken against that layer alone. Whatever the equation names is added to the whole layer. Whether such a layer would form, or last at a process's temperature, isn't tested here.", "the_layer_alone_in_rev-vdW-DF2": {"copies_by_their_bonds": {"Si to 1 Co and 1 Si": 6, "Si to 1 Co": 6, "Si to 1 Co and 2 Si": 3}, "contacts_of_bonding_length_between_copies": {"Si–Si": 21}}, "known_errors": ["Against 9 binding energies of H, O and small molecules on Ru, Rh and Ir, derived from measurements, the mean absolute error was 0.33 eV (29% of the mean size) in rev-vdW-DF2, 0.49 (43%) in r²SCAN+rVV10, 0.33 (29%) in optB88-vdW and 0.29 (25%) in RPBE. In rev-vdW-DF2, all of them were too strong. RPBE's error is mostly that of NH₃ and two alkanes, which it binds too weakly or not at all. In rev-vdW-DF2, 7 differences between them of over 0.2 eV (0.61 on average) were 25% off, and 100% had the right sign. So rev-vdW-DF2 missed our pass mark (0.2 eV and 25%, with differences under 50% off and 85% right in sign). Trends between faces are barely tested. No measured case had a halogen, a precursor or a large ligand, or was on Mo or a compound.", "That check is of clean faces. Among spectators only two values were checked, water's binding among O on Ru and CO's barrier to burning among O on Rh (with 0.44 of a layer, against the measured 0.5), and the mean absolute error was 0.18 eV (20% of the mean size) in rev-vdW-DF2, 0.33 (37%) in r²SCAN+rVV10, 0.18 (21%) in optB88-vdW and 0.27 (30%) in RPBE. These are too few for a pass.", "A lower arrangement may exist. A fragment that is no step's reactant has seldom had such a start.", "Of 161 random states and tops on covered faces, a search twice as long from another seed found one lower by over 0.1 eV for 29 (18%), by 1.12 eV at most, and only a higher one for 25. It found one for 1 of the 2 that had none.", "In 14 random cases with no spin in the narrower cells, VASP's r²SCAN+rVV10 gave the saddles' heights over their two ends within 0.008 eV of this program's on average (1.0% of their mean size), and 0.04 eV at worst."], "search": "The learned potential PET-MAD relaxed 40 starts, and then 16 changes to the lowest. Another learned potential relaxed the lowest again, with more starts. DFT relaxed 5 of the proposed structures.", "reaction": "2 SiH4(g) → SiH3SiH2* + 1.5 H2(g)", "its_energy_eV": {"covered": {"rev-vdW-DF2": -0.61, "r²SCAN+rVV10": -0.6, "optB88-vdW": -0.64, "RPBE": -0.07, "range": "0.57 eV, 119% of their mean size (0.04 eV without RPBE)", "signs": "agree"}, "clean": {"rev-vdW-DF2": -2.43, "r²SCAN+rVV10": -2.8, "optB88-vdW": -2.12, "RPBE": -1.5}}, "rise_from_the_clean_face_eV": {"rev-vdW-DF2": 1.82, "r²SCAN+rVV10": 2.2, "optB88-vdW": 1.48, "RPBE": 1.44, "range": "0.76 eV, 44% of their mean size (0.72 eV without RPBE)", "signs": "agree"}, "in_rev-vdW-DF2": {"bonded": "Si to 1 Si", "bonded_on_the_clean_face": "Si to 2 Co and 3 Si; H to 1 Co (×2); Si to 1 Co and 1 Si", "bonds_to_the_slab_Å": {"Si1–Si(l)": [2.36]}, "own_bonds_Å": {"Si1–H2": 1.5, "Si1–H3": 1.5, "Si1–Si4": 2.35, "Si4–H5": 1.5, "Si4–H6": 1.5, "Si4–H7": 1.5}, "bader_charge_e": 0.01, "bader_charges_e": {"Si1": 1.3, "H2": -0.64, "H3": -0.64, "Si4": 1.93, "H5": -0.66, "H6": -0.65, "H7": -0.64}, "work_function_eV": {"the_layer_alone": 4.51, "with_it": 4.5}, "wavenumbers_cm-1": "44 61 64 96 139 261 339 420 473 491 647 661 835 888 906 908 2097 2112 2128 2139 2149", "structure_Å": "Si1 0.00 0.00 4.52; H2 1.46 0.13 4.84; H3 -0.75 0.96 5.40; Si4 -0.71 -2.18 5.02; H5 -0.14 -3.16 4.05; H6 -2.21 -2.26 4.95; H7 -0.28 -2.57 6.40; Si(l) -0.32 0.62 2.27"}, "run_times": ["a search for a fragment's layers with the learned potential PET-MAD (120 atoms): 4,148 s on 16 vCPUs (AMD EPYC).", "anneals by molecular dynamics, and relaxations with a learned potential, and not DFT (111 atoms): 168 s on one shared H100.", "relaxations with a learned potential, and not DFT, 2 runs (111 to 118 atoms): 1 to 13 s each on one shared H100.", "rev-vdW-DF2 relaxation of a slab in our DFT code, 9 runs (111 to 118 atoms): 69 to 384 s each on 16 vCPUs (AMD EPYC, Intel Xeon).", "rev-vdW-DF2 single point on a slab in our DFT code, with a search for lower electronic states, 4 runs (111 to 118 atoms): 90 to 949 s each on 16 vCPUs (AMD EPYC, Intel Xeon).", "a search for a fragment's poses with the learned potential PET-MAD (118 atoms): 328 s on 16 vCPUs (AMD EPYC).", "r²SCAN+rVV10 single point on a slab in our DFT code, with a search for lower electronic states, 2 runs (111 to 118 atoms): 294 to 942 s each on 16 vCPUs (Intel Xeon).", "optB88-vdW single point on a slab in our DFT code, with a search for lower electronic states, 2 runs (111 to 118 atoms): 56 to 132 s each on 16 vCPUs (AMD EPYC, Intel Xeon).", "RPBE single point on a slab in our DFT code, with a search for lower electronic states, 2 runs (111 to 118 atoms): 95 to 100 s each on 16 vCPUs (Intel Xeon).", "rev-vdW-DF2 force constants of an adsorbate by finite differences in our DFT code, 2 runs (118 atoms): 383 to 858 s each on 16 vCPUs (Intel Xeon)."]}